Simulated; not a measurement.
{"formula": "MgCoBr4", "space_group": "C2/m", "property": "orbital make-up of the electronic states", "method": {"name": "r²SCAN+U+rVV10 (U = 2.3 eV on Co), with Löwdin's projections of the states", "program": "our DFT code", "known_error": "In our tests on eleven compounds of Cr to Ni, VASP's U, which acts on other orbitals than our DFT code's, gave the d states 1 to 9 points more of the valence edge, in one made the lowest empty state another band's, and moved the d states' centre up by up to 0.4 eV and the anion's p down by up to 0.6 in the five where those were compared, while another choice of orbitals often changes a share by 10 to 60% of itself."}, "notes": ["Our DFT code projects the states on free atoms' orbitals, made orthogonal by Löwdin's method, and our own script averages over energy, so counts and shares are approximate.", "A shell's centre is the mean energy of the middle 80% of its filled states, over all its element's atoms, and its marks are the means around their 10% and 90% points. Its count includes its share of the bonds, so a formally empty shell has one too.", "Energies are from the valence-band top, and states are counted down to −12 eV, or −17 for Br 4p. A shell may have gaps between its marks, so its centre is a mean and needn't be a level. Weight in a distant band can pull a mark far out, and the centre too.", "The U lowers the filled states of the shell that it acts on and raises the empty ones, so these figures depend on its size.", "The shares of the highest filled and the lowest empty state are means over any states that are degenerate with them. Those within 0.3 eV can differ, since a flatter band nearby can outweigh that state.", "The rest of the states lies in shells that aren't named, such as most elements' outer s, or in no orbital, as between the atoms. Most metals' empty p shells aren't projected on, so their neighbours' counts and shares take in part of that weight.", "These states are calculated without spin–orbit coupling, which would split Br 4p.", "The remaining notes are on the crystal's structure and ground state.", "In our tests on five chlorides and bromides, the gap in r²SCAN with a U was up to 1.5 eV too narrow.", "r²SCAN+U+rVV10 can choose the wrong magnetic order, or give one to a crystal that really has none."], "caution": "The crystal's structure or ground state is in some doubt; see the notes after the results.", "structure": {"cell": {"a": 12.6, "b": 3.785, "c": 6.555, "beta": 99.97}, "sites": [["Mg", "2a", 0, 0, 0], ["Co", "2d", 0, 0.5, 0.5], ["Br", "4i", 0.1172, 0, 0.3779], ["Br", "4i", 0.3804, 0, 0.1318]], "relaxed_in": "r²SCAN+U+rVV10 (U = 2.3 eV on Co)", "starting_structure": "a calculated one from the Alexandria database"}, "values": {"filled_shells": {"Co 3d": {"electrons_per_atom": 7.3, "centre_eV": -3.36, "lower_mark_eV": -4.9, "upper_mark_eV": -1.0}, "Br 4p": {"electrons_per_atom": 5.6, "centre_eV": -1.91, "lower_mark_eV": -3.7, "upper_mark_eV": -0.5}}, "shares_within_0.3_eV_of_the_valence_band_top_percent": {"Br 4p": 89, "Co 3d": 10, "the rest": 1}, "shares_within_0.3_eV_of_the_conduction_band_bottom_percent": {"Co 3d": 95, "Br 4p": 3, "the rest": 2}, "shares_of_the_highest_filled_state_percent": {"Br 4p": 88, "Co 3d": 12}, "shares_of_the_lowest_empty_state_percent": {"Co 3d": 96, "Br 4p": 1, "the rest": 2}}, "ground_state": {"method": "r²SCAN+U+rVV10", "program": "our DFT code", "energy_above_hull_meV_per_atom": 4, "magnetic_order": "antiferromagnetic"}, "notes_on_the_results": {"notes": ["The remaining notes are on the crystal's structure and ground state.", "The electrons with a U may settle in several states, and this is the lowest that a search found in this cell."]}, "run_times": {"this_property": ["Our DFT code, r²SCAN+U+rVV10 single point with density of states (12 atoms, 147 k-points, 1,125-point k-mesh for the density of states, spin-polarised): 70 s on 16 vCPUs (Intel Xeon)."]}}